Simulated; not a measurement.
{"subject": "Diffusion of the Mo vacancy along the coincidence interface of tetragonal MoSi2(110) with O-terminated α-quartz SiO2(0001)", "series": ["Vacancies, alone or with a guest, diffusing along the coincidence interface of tetragonal MoSi2(110) with O-terminated α-quartz SiO2(0001), in which the moving element changes", "Diffusion of the Mo vacancy along interfaces of MoSi2 (C11b), in which the liner or cap changes"], "method": "Plane-wave PAW r²SCAN, at a cutoff of 540 eV, with no spin–orbit coupling, zero-point energy, tunnelling or entropy. The periodic cell has 260 sites and one defect, 13.6 Å from its images. Its size is fixed, as are the atoms at its second interface, 11.6 Å away. The perfect crystal's cell has 81 sites, and meshes that are about as dense. A learned potential proposed the defect's forms and the hops between them, some of several atoms at once, from 4.5 Å into the MoSi2, where heights are negative, to 1.0 Å beyond the interface. Any Si site of the SiO2 in that zone counted as the wire's do. An optimiser of ours then relaxed on r²SCAN's forces the forms that might be lowest, and the forms and saddles of the lowest routes, aiming at 0.03 eV/Å, on 2 k-points and with a Gaussian smearing of 0.25 eV. Those runs had no spin. Hops in which atoms pass from site to site in a ring round the cell, or that take an antisite about half its width from the rest of the defect, were left out. Each relaxed hop was traced from end to end, in steps that move no atom by more than about 1 Å, so a short one may have no points but its ends and its top. No frequencies were calculated. Each energy is a single point on 16 k-points, with a search for lower electronic states, extrapolated from a smearing of 0.15 eV. There the program solves a few k-points and interpolates to the rest, and the search's trials take a coarser mesh. The other methods are such single points on r²SCAN's deciding structures, on 16 k-points, scaled to their own volume of MoSi2: PBEsol (510 eV, lengths × 0.9978) and RPBE (510 eV, lengths × 1.0101). Lengths, charges and moments are r²SCAN's. A route is a chain of hops that carries the defect on without end, at least partly along the named direction, and its migration barrier is its highest point over that defect's lowest form. Either element could hop into the vacancy, making antisites near it (up to three in the search's starts), so the defect is any such group that lacks one Mo atom, and it travels whole. Routes that need a second vacancy are left out. The clean interface has the crystal's composition, and a strongly bound defect may mean that a real one doesn't. Each migration barrier counts from the lowest state in its own cell, so where the interface binds the mover it can have a higher one than the crystal and still carry more.", "known_errors": "In random cases without a gap, a second search, twice as hard and on another potential, changed the easiest direction's value by 0.03 eV on average (2% of the mean value), and by over 0.1 eV in 4 of 32, and the other direction's by 0.02 eV on average (1% of the mean value), and by over 0.1 eV in 3 of 32. In tests, mostly of metals' grain boundaries, a new search in a cell of about twice the area changed the easiest direction's value by 0.15 eV on average (8% of the mean value), and by over 0.1 eV in 7 of 12, and the other direction's by 0.13 eV on average (6% of the mean value), and by over 0.1 eV in 3 of 11. One ordered boundary or interface at 0 K isn't a real one, which is more disordered and has many routes. ", "lab_check": "This sort missed its lab check, of activation energies along wires' interfaces. Differences between liners or caps were off by 0.39 eV, or 128% of their measured size. Real liners and caps are often amorphous, and ours are crystals.", "clean_interface": {"method": "r²SCAN", "surface_cells_of_wire_and_partner": [9, 7], "angle_between_their_shortest_lattice_vectors_deg": 19.0, "wire_strain_percent": 0, "partner_principal_strains_percent": [4.4, 4.0], "wire_thickness_A": 11.6, "partner_thickness_A": 11.3, "wire_atoms_in_a_full_layer": 27, "wire_atoms_added_at_the_interface": 6, "wires_outer_layers": [{"atoms": 6, "spacing_from_the_partners_first_layer_A": 0.84}, {"atoms": 27, "spacing_from_the_partners_first_layer_A": 2.99}], "pairs_across_the_interface": {"Mo-O": {"shortest_A": 1.95, "within_2.64_A": {"pairs_per_nm2": 2.5, "mean_A": 2.26}}, "Mo-Si": {"shortest_A": 3.43}, "Si-O": {"shortest_A": 1.62, "within_2.12_A": {"pairs_per_nm2": 7.5, "mean_A": 1.64}}, "Si-Si": {"shortest_A": 2.95}}, "work_of_parting_one_layer_within_the_wire_J_m2": 3.98, "partner": "Every layer of it has distorted, by 0.36 to 0.96 Å.", "found_by": "learned potentials' searches over translations and the number of the wire's formula units, with the lowest forms relaxed in r²SCAN. The orientation and termination were chosen, and the interface was kept sharp.", "antisites": "The clean interface already has Mo on a site of the crystal's Si (1.3 Å from the plane). Sites here are named by their atoms in the clean cell. So a guest or vacancy in such an atom's place is really on the other sublattice, and its binding includes that antisite's removal, while the other element in its place restores the crystal's order."}, "in_the_perfect_crystal": [{"defect": "the Mo vacancy", "searched": {"PET-MAD": {"starts": 284, "forms": 222, "paths": 135}, "r²SCAN": {"forms": 8, "paths": 4, "further_tops_looked_at": 9}}, "forms": [{"form": "A", "emptiest_Mo_site_before_it_was_emptied": {"neighbours_A": {"Si": [2.6, 2.6, 2.6, 2.6, 2.6, 2.6, 2.6, 2.6, 2.62, 2.62], "Mo": [3.2, 3.2, 3.2, 3.2]}, "next_atom_beyond_those_A": 4.14, "Voronoi_volume_A3": 13.3}, "nearest_atom_to_that_site_now_A": 2.54, "over_the_lowest_form_eV": {"r²SCAN": 0.0}}, {"form": "B", "antisites": ["Si on Mo, 2.6 Å from the empty site"], "element_of_the_empty_site": "Si", "emptiest_Si_site_before_it_was_emptied": {"neighbours_A": {"Si": [2.58, 2.63, 2.63, 2.63, 2.63, 3.2, 3.2, 3.2, 3.2], "Mo": [2.6, 2.6, 2.6, 2.6, 2.62]}, "next_atom_beyond_those_A": 4.11, "Voronoi_volume_A3": 13.4}, "nearest_atom_to_that_site_now_A": 2.43, "over_the_lowest_form_eV": {"r²SCAN": 2.74}}, {"form": "C", "antisites": ["Si on Mo, 5.2 Å from the empty site"], "element_of_the_empty_site": "Si", "emptiest_Si_site_before_it_was_emptied": {"neighbours_A": {"Si": [2.58, 2.63, 2.63, 2.63, 2.63, 3.2, 3.2, 3.2, 3.2], "Mo": [2.6, 2.6, 2.6, 2.6, 2.62]}, "next_atom_beyond_those_A": 4.11, "Voronoi_volume_A3": 13.4}, "nearest_atom_to_that_site_now_A": 1.96, "over_the_lowest_form_eV": {"r²SCAN": 2.91}}, {"form": "D", "antisites": ["Si on Mo, 4.1 Å from the empty site"], "element_of_the_empty_site": "Si", "emptiest_Si_site_before_it_was_emptied": {"neighbours_A": {"Si": [2.58, 2.63, 2.63, 2.63, 2.63, 3.2, 3.2, 3.2, 3.2], "Mo": [2.6, 2.6, 2.6, 2.6, 2.62]}, "next_atom_beyond_those_A": 4.11, "Voronoi_volume_A3": 13.4}, "nearest_atom_to_that_site_now_A": 2.43, "over_the_lowest_form_eV": {"r²SCAN": 3.08}}, {"form": "E", "antisites": ["Si on Mo, 5.2 Å from the empty site"], "element_of_the_empty_site": "Si", "emptiest_Si_site_before_it_was_emptied": {"neighbours_A": {"Si": [2.58, 2.63, 2.63, 2.63, 2.63, 3.2, 3.2, 3.2, 3.2], "Mo": [2.6, 2.6, 2.6, 2.6, 2.62]}, "next_atom_beyond_those_A": 4.11, "Voronoi_volume_A3": 13.4}, "nearest_atom_to_that_site_now_A": 2.47, "over_the_lowest_form_eV": {"r²SCAN": 3.1}}, {"form": "F", "antisites": ["Si on Mo, 5.2 Å from the empty site"], "element_of_the_empty_site": "Si", "emptiest_Si_site_before_it_was_emptied": {"neighbours_A": {"Si": [2.58, 2.63, 2.63, 2.63, 2.63, 3.2, 3.2, 3.2, 3.2], "Mo": [2.6, 2.6, 2.6, 2.6, 2.62]}, "next_atom_beyond_those_A": 4.11, "Voronoi_volume_A3": 13.4}, "nearest_atom_to_that_site_now_A": 2.29, "over_the_lowest_form_eV": {"r²SCAN": 3.38}}, {"form": "G", "antisites": ["Si on Mo, 3.2 Å from the empty site"], "atoms_between_sites": ["Mo"], "element_of_the_empty_site": "Mo", "emptiest_Mo_site_before_it_was_emptied": {"neighbours_A": {"Si": [2.6, 2.6, 2.6, 2.6, 2.6, 2.6, 2.6, 2.6, 2.62, 2.62], "Mo": [3.2, 3.2, 3.2, 3.2]}, "next_atom_beyond_those_A": 4.14, "Voronoi_volume_A3": 13.3}, "nearest_atom_to_that_site_now_A": 1.99, "over_the_lowest_form_eV": {"r²SCAN": 4.78}}, {"form": "H", "antisites": ["Si on Mo, 2.6 Å from the empty site", "Si on Mo, 2.6 Å from the empty site"], "atoms_between_sites": ["Mo"], "element_of_the_empty_site": "Si", "emptiest_Si_site_before_it_was_emptied": {"neighbours_A": {"Si": [2.58, 2.63, 2.63, 2.63, 2.63, 3.2, 3.2, 3.2, 3.2], "Mo": [2.6, 2.6, 2.6, 2.6, 2.62]}, "next_atom_beyond_those_A": 4.11, "Voronoi_volume_A3": 13.4}, "nearest_atom_to_that_site_now_A": 2.28, "over_the_lowest_form_eV": {"r²SCAN": 5.22}}], "main_hops": [{"hop": 1, "between_forms": ["H", "G"], "atoms_that_move_A": [["Si", 1.85]], "Si_at_the_top": {"neighbours_A": {"Si": [2.39, 2.46, 2.56, 2.6, 2.83, 2.93, 2.97], "Mo": [2.41, 2.78]}, "next_atom_beyond_those_A": 3.01, "Voronoi_volume_A3": 15.1, "Bader_charge_e": -0.02}, "top": "Its higher end, as no barrier was found between the two.", "top_over_its_two_ends_eV": {"r²SCAN": [0.0, 0.44]}, "top_over_the_lowest_form_eV": {"r²SCAN": 5.22}}, {"hop": 2, "between_forms": ["G", "D"], "atoms_that_move_A": [["Si", 2.34], ["Mo", 2.0]], "Si_at_the_top": {"neighbours_A": {"Mo": [2.56, 2.61, 2.62, 2.63, 2.69], "Si": [2.57, 2.58, 2.6, 2.68, 3.08, 3.1, 3.22, 3.31]}, "next_atom_beyond_those_A": 3.98, "Voronoi_volume_A3": 14.5, "Bader_charge_e": -0.09}, "top_over_its_two_ends_eV": {"r²SCAN": [1.12, 2.83]}, "top_over_the_lowest_form_eV": {"r²SCAN": 5.9}}], "lowest_route_in_any_direction": {"hops_in_a_repeat": 4, "repeat_A": 3.2, "highest_hop": 2, "migration_barrier_eV": {"r²SCAN": 5.9, "PBEsol": 5.62, "RPBE": 5.33}}}], "at_the_interface": [{"defect": "the Mo vacancy", "searched": {"PET-OMAT": {"starts": 806, "forms": 306, "paths": 226}, "r²SCAN": {"forms": 24, "further_tops_looked_at": 5}}, "forms": [{"form": "A", "emptiest_Mo_site_before_it_was_emptied": {"height_A": -1.26, "neighbours_A": {"O": [2.39], "Si": [2.58, 2.68, 2.69, 2.7, 2.94], "Mo": [2.61, 2.64, 2.76, 2.99]}, "next_atom_beyond_those_A": 3.49, "Voronoi_volume_A3": 16.1}, "nearest_atom_to_that_site_now_A": 2.58, "over_the_lowest_form_eV": {"r²SCAN": 0.0}}, {"form": "B", "antisites": ["Si on Mo, 2.6 Å from the empty site"], "atoms_between_sites": ["Mo"], "element_of_the_empty_site": "Si", "emptiest_Si_site_before_it_was_emptied": {"height_A": -1.78, "neighbours_A": {"Mo": [2.58, 2.58, 2.59, 2.61], "Si": [2.58, 2.6, 2.63, 2.69]}, "next_atom_beyond_those_A": 3.07, "Voronoi_volume_A3": 15.8}, "nearest_atom_to_that_site_now_A": 2.28, "over_the_lowest_form_eV": {"r²SCAN": 1.68}}, {"form": "C", "antisites": ["Si on Mo, 2.7 Å from the empty site"], "atoms_between_sites": ["Mo", "O", "Si", "Si", "Si"], "element_of_the_empty_site": "Si", "emptiest_Si_site_before_it_was_emptied": {"height_A": 0.47, "neighbours_A": {"O": [1.62, 1.71]}, "next_atom_beyond_those_A": 2.41, "Voronoi_volume_A3": 15.0}, "nearest_atom_to_that_site_now_A": 2.03, "host_atoms_well_off_their_sites": 4, "over_the_lowest_form_eV": {"r²SCAN": 1.86}}, {"form": "D", "emptiest_Mo_site_before_it_was_emptied": {"height_A": -1.74, "neighbours_A": {"Si": [2.41, 2.58, 2.59, 2.61, 2.61, 2.62, 2.63, 2.63], "Mo": [2.76]}, "next_atom_beyond_those_A": 3.16, "Voronoi_volume_A3": 14.5}, "nearest_atom_to_that_site_now_A": 1.97, "over_the_lowest_form_eV": {"r²SCAN": 1.94}}, {"form": "E", "emptiest_Mo_site_before_it_was_emptied": {"height_A": -1.81, "neighbours_A": {"Si": [2.5, 2.53, 2.55, 2.55, 2.59, 2.61], "Mo": [2.61, 2.82, 3.14, 3.18]}, "next_atom_beyond_those_A": 3.64, "Voronoi_volume_A3": 17.2}, "nearest_atom_to_that_site_now_A": 1.74, "over_the_lowest_form_eV": {"r²SCAN": 1.99}}, {"form": "F", "emptiest_Mo_site_before_it_was_emptied": {"height_A": -1.85, "neighbours_A": {"Si": [2.5, 2.51, 2.58, 2.59, 2.6, 2.62, 2.63, 2.64], "Mo": [3.12, 3.13], "O": [3.21]}, "next_atom_beyond_those_A": 3.81, "Voronoi_volume_A3": 16.5}, "nearest_atom_to_that_site_now_A": 2.36, "host_atoms_well_off_their_sites": 1, "over_the_lowest_form_eV": {"r²SCAN": 2.06}}, {"form": "G", "emptiest_Mo_site_before_it_was_emptied": {"height_A": -1.26, "neighbours_A": {"O": [2.39], "Si": [2.58, 2.68, 2.69, 2.7, 2.94], "Mo": [2.61, 2.64, 2.76, 2.99]}, "next_atom_beyond_those_A": 3.49, "Voronoi_volume_A3": 16.1}, "nearest_atom_to_that_site_now_A": 2.53, "host_atoms_well_off_their_sites": 1, "over_the_lowest_form_eV": {"r²SCAN": 2.09}}, {"form": "H", "antisites": ["Si on Mo, 2.8 Å from the empty site"], "atoms_between_sites": ["Mo"], "element_of_the_empty_site": "Mo", "emptiest_Mo_site_before_it_was_emptied": {"height_A": -1.74, "neighbours_A": {"Si": [2.41, 2.58, 2.59, 2.61, 2.61, 2.62, 2.63, 2.63], "Mo": [2.76]}, "next_atom_beyond_those_A": 3.16, "Voronoi_volume_A3": 14.5}, "nearest_atom_to_that_site_now_A": 1.89, "over_the_lowest_form_eV": {"r²SCAN": 2.34}}], "main_hops": [], "lowest_route_along_[-111]": "None was finished.", "lowest_route_along_the_normal_to_[-111]": "None was finished."}], "no_result": "These searches give no migration barrier along the interface.", "run_times": ["search for forms and paths on the learned potential PET-OMAT (259 atoms): 24,660 s on 16 vCPUs (AMD EPYC).", "r²SCAN relaxations of forms, paths and saddles in the DFT code, 33 runs (259 atoms): 411 to 8,417 s each on 16 vCPUs (AMD EPYC, AMD EPYC 9755, Intel Xeon, Intel Xeon 6975P-C, Intel Xeon Platinum 8259CL, Intel Xeon Platinum 8375C, Intel Xeon Platinum 8488C).", "search for forms and paths on the learned potential PET-OMAT, 12 runs (259 atoms): 12 to 4,500 s each on 8 vCPUs (AMD EPYC, Intel Xeon).", "r²SCAN single point, with a search for lower electronic states, in the DFT code, 9 runs (259 to 260 atoms): 80 to 100 s each on one H100.", "PBEsol stresses of the perfect crystal, for its lattice, in the DFT code (3 atoms): 20 s on 16 vCPUs (AMD EPYC).", "PBEsol single point, with a search for lower electronic states, in the DFT code (259 atoms): 34 s on one H100.", "RPBE stresses of the perfect crystal, for its lattice, in the DFT code (3 atoms): 19 s on 16 vCPUs (AMD EPYC).", "RPBE single point, with a search for lower electronic states, in the DFT code (259 atoms): 37 s on one H100.", "PBEsol single point, with a search for lower electronic states, in the DFT code (260 atoms): 483 s on 32 vCPUs (Intel Xeon).", "RPBE single point, with a search for lower electronic states, in the DFT code (260 atoms): 374 s on 32 vCPUs (AMD EPYC).", "search for forms and paths on the learned potential PET-MAD, 8 runs (80 atoms): 4 to 2,717 s each on 8 vCPUs (AMD EPYC).", "r²SCAN relaxations of forms, paths and saddles in the DFT code, 12 runs (80 atoms): 214 to 1,299 s each on 8 vCPUs (AMD EPYC, Intel Xeon).", "r²SCAN single point, with a search for lower electronic states, in the DFT code, 10 runs (80 to 81 atoms): 238 to 1,113 s each on 8 vCPUs (AMD EPYC, Intel Xeon).", "PBEsol single point, with a search for lower electronic states, in the DFT code, 3 runs (80 to 81 atoms): 218 to 253 s each on 8 vCPUs (AMD EPYC, Intel Xeon).", "RPBE single point, with a search for lower electronic states, in the DFT code, 3 runs (80 to 81 atoms): 142 to 514 s each on 8 vCPUs (AMD EPYC, Intel Xeon)."]}